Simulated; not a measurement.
{"formula": "Cu2Br3Cl", "space_group": "C2/m", "property": "magnetic ground state among collinear orders", "method": {"name": "r²SCAN+rVV10", "program": "dft", "known_error": "On insulators without a U in our tests, it told rightly whether a magnet has a net moment or is an antiferromagnet in 124 of 135, missed measured ordered moments by 0.4 μB on average, and gave an order to 9 of 22 that really have none. Its competing phases and elements may have used any of our builds. Put on one zero, their energies agreed within 0.13 meV per atom in nine of ten, but about one magnetic run in fifty ended in another state."}, "notes": ["The moments are spins alone, and a site's is that within a sphere whose radius is about 0.4 of its atom's shortest bond.", "A label such as Cu1 counts that element's sites, in the structure's order.", "Without a U, the gap in r²SCAN+rVV10 of a compound with moments on an open d shell can be several times too narrow."], "caution": "Some of these results are doubtful; see the notes after them.", "values": {"magnetic_order": "antiferromagnetic", "kind_of_order_is_decided_in_this_method": true, "net_moment_μB_per_formula_unit": 0.0, "site_moments_μB": {"Cu1": [0.48, -0.48], "Cu2": [0.52, -0.52], "Br1": [0.19, -0.19], "Br2": [0.17, -0.17], "Br3": [0.16, -0.16], "Cl": [0.15, -0.15]}, "list_of_orders": [{"order": "the ground state's order (spins opposed in none of the Cu1–Cu1 pairs at 3.45 Å, none of the Cu1–Cu2 pairs at 3.83 Å, none of the Cu2–Cu2 pairs at 3.93 Å, none of the Cu1–Cu1 pairs at 3.95 Å and half of the Cu1–Cu2 pairs at 6.21 Å)", "energy_meV_per_magnetic_atom": -9.1}, {"order": "spins opposed in none of the Cu1–Cu1 pairs at 3.45 Å, none of the Cu1–Cu2 pairs at 3.83 Å, all of the Cu2–Cu2 pairs at 3.93 Å, none of the Cu1–Cu1 pairs at 3.95 Å and none of the Cu1–Cu2 pairs at 6.21 Å", "energy_meV_per_magnetic_atom": -8.7}, {"order": "spins opposed in none of the Cu1–Cu1 pairs at 3.45 Å, all of the Cu1–Cu2 pairs at 3.83 Å, none of the Cu2–Cu2 pairs at 3.93 Å, all of the Cu1–Cu1 pairs at 3.95 Å and all of the Cu1–Cu2 pairs at 6.21 Å", "energy_meV_per_magnetic_atom": -8.6}, {"order": "parallel spins", "energy_meV_per_magnetic_atom": 0}, {"order": "spins opposed in all of the Cu1–Cu1 pairs at 3.45 Å, half of the Cu1–Cu2 pairs at 3.83 Å, half of the Cu2–Cu2 pairs at 3.93 Å, half of the Cu1–Cu1 pairs at 3.95 Å and half of the Cu1–Cu2 pairs at 6.21 Å", "energy_meV_per_magnetic_atom": 6.2}]}, "structure": {"cell": {"a": 18.532, "b": 3.456, "c": 11.925, "beta": 131.18}, "sites": [["Cu", "4i", 0.1217, 0, 0.3674], ["Cu", "4i", 0.3765, 0, 0.1236], ["Br", "4i", 0.1827, 0, 0.8113], ["Br", "4i", 0.3216, 0, 0.6984], ["Br", "4i", 0.4323, 0, 0.5613], ["Cl", "4i", 0.0697, 0, 0.9324]], "relaxed_in": "r²SCAN+rVV10", "starting_structure": "a calculated one from the Alexandria database"}, "ground_state": {"method": "r²SCAN+rVV10", "program": "dft", "energy_above_hull_meV_per_atom": 8}, "notes_on_the_results": {"notes": ["By their coarse meshes of k-points, the list's energies can be several meV off.", "Spins are parallel out to 3.97 Å, and opposed in all of the Cu1–Cu2 pairs at 6.13 Å and in none at 6.21 Å. The spins form alternating (1 0 −1) layers, 6.0 Å apart.", "This is the lowest state found from 32 collinear starts. The list's distances and energies, per Cu, are from rougher runs with fewer k-points, on the structure relaxed from parallel spins. With the two compared states relaxed and with the full k-points, this state lies 12.6 meV per Cu below parallel spins. The list leaves out further states, from −8.4 up."]}}